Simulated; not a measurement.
{"formula": "Sb", "space_group": "R-3m", "property": "relaxed structure and ground state", "method": {"name": "PBE0", "program": "dft", "in_general": "The crystal is relaxed with density functional theory in a plane-wave PAW code, using PBE0, a hybrid functional with a quarter of exact exchange, with spin. DFT starts from a learned potential's guess (PET-MAD or PET-OMat) where that lies near the starting structure, and from the starting structure too where the guess goes far. A few collinear magnetic orders are tried wherever a moment survives, and the relaxation keeps the starting symmetry unless such an order lowers it. All this is at 0 K, for perfectly ordered crystals, without zero-point energy, spin–orbit coupling, a Hubbard U or long-range dispersion forces. Here r²SCAN relaxes each crystal first and searches its magnetic orders. PBE0 then relaxes it again on a coarser k-mesh, and its energy is corrected to the usual mesh by the change that r²SCAN shows between the two. In HSE06, where we tested it, that leaves an error of about 2 meV per atom in an insulator, and up to 20 in a metal. Where both functionals give a crystal no moments and a gap of over 0.15 eV, and r²SCAN shows that the coarser mesh displaces its structure, that is corrected in the same way."}, "caution": "Some of these results are doubtful; see the notes after them.", "structure": {"cell": {"a": 4.308, "c": 11.713}, "sites": [["Sb", "6c", 0, 0, 0.2303]], "relaxed_in": "PBE0", "starting_structure": "a measured one from the Crystallography Open Database", "before_relaxation": {"space_group": "R-3m", "cell": {"a": 4.308, "c": 11.274}, "sites": [["Sb", "6c", 0, 0, 0.2335]]}}, "values": {"volume_Å3_per_atom": 31.38, "density_g_per_cm3": 6.44, "formation_energy_eV_per_atom": 0.004, "magnetic_order": "none"}, "measured": ["Measured at 299 K: a = 4.308 Å and c = 11.274 Å (Schiferl and Barrett, Journal of Applied Crystallography, 1969; COD 9009655). The relaxed volume is 3.9% larger. In the measured cell, the relaxed fractional coordinates put every atom within 0.04 Å of its measured place."], "notes_on_the_results": {"notes": ["Relaxed Sb: space group R-3m, 2 atoms in the primitive cell, 31.38 Å³ per atom, 6.44 g/cm³", "Neighbours: Sb has 6 Sb (3 at 2.90 and 3 at 3.47 Å) [octahedron, uneven bonds, angles 77 to 96°].", "The strongest bonds, judged by their lengths, form layers, and the shortest contact between those is Sb–Sb at 3.47 Å.", "Formation energy: 0.004 eV per atom, from rhombohedral Sb (space group R-3m).", "Magnetism: no moments.", "r²SCAN had relaxed the crystal to 31.58 Å³ per atom.", "Band gap (PBE0): not settled. The run ends with no gap, but an unscreened hybrid keeps a slight overlap of bands that its start had, so a gap of a few tenths of an eV isn't ruled out."]}, "run_times": {"this_calculation": ["r²SCAN single point, 3 runs (2 atoms): from 2 s (9×9×9 k-mesh) to 11 s (3,584 k-points) on 4 vCPUs, summing to 17 s.", "r²SCAN relaxation, 3 runs (2 atoms): from 9 s (320 k-points, 8 steps) to 42 s (15×15×15 k-mesh, 5 steps) on 4 vCPUs (Intel Xeon), summing to 82 s.", "PBE0 relaxation (2 atoms, 9×9×9 k-mesh, 7 steps): 2.3 min on 16 vCPUs (AMD EPYC).", "r²SCAN single point with band energies, 4 runs (2 atoms, 9×9×9 k-mesh): from 3 s (bands at 27 k-points) to 22 s (bands at 1,155 k-points) on 4 vCPUs (Intel Xeon), summing to 38 s.", "PBE0 single point (2 atoms, 245 k-points): 11 s on 16 vCPUs (AMD EPYC).", "PBE0 single point with band energies (2 atoms, 245 k-points, bands at 9 k-points): 38 s on 16 vCPUs (Intel Xeon).", "Together these used 58 vCPU-minutes."]}}